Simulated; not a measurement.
{"formula": "Au4InSn3", "space_group": "P2/c", "property": "Bader charges", "method": {"name": "r²SCAN, with Bader's analysis of the density", "program": "our DFT code", "known_error": "In our tests on over 100 crystals, our DFT code's and VASP's mean charges of an element differed by 0.01 e in the median, and by about 0.3 e at most, in perchlorates, where our DFT code's match a calculation with all the electrons."}, "notes": ["A Bader charge is not an oxidation state: in a salt it's usually smaller, and in an alloy it also counts how the atoms share the space.", "Our own script averages the atoms' charges, and gives any maximum of the density on a bond between two like atoms of a non-metal or metalloid to those atoms.", "Electrons between the atoms, as in an electride, count as an atom's unless the density has a maximum there.", "The values leave out spin–orbit coupling."], "values": {"mean_charges_e": {"Au": -0.77, "In": 0.77, "Sn": 0.78}, "mean_basin_volumes_Å3": {"Au": 25.8, "In": 19.1, "Sn": 20.5}}, "structure": {"cell": {"a": 6.994, "b": 8.314, "c": 6.785, "beta": 111.35}, "sites": [["Au", "4g", 0.2496, 0.125, 0.5005], ["Au", "4g", 0.2505, 0.3748, -0.0004], ["In", "2e", 0, 0.8755, 0.25], ["Sn", "2e", 0, 0.3745, 0.25], ["Sn", "2f", 0.5, 0.1245, 0.25], ["Sn", "2f", 0.5, 0.6256, 0.25]], "relaxed_in": "r²SCAN", "starting_structure": "a calculated one from the Alexandria database"}, "ground_state": {"method": "r²SCAN", "program": "our DFT code", "energy_above_hull_meV_per_atom": 51, "magnetic_order": "none"}, "run_times": {"this_property": ["Our DFT code, r²SCAN single point with Bader charges (16 atoms, 240 k-points): 40 s on 16 vCPUs (Intel Xeon)."]}}